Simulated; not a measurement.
{"formula": "BiMgS2Br", "space_group": "C2/m", "property": "relaxed structure and formation energy", "method": {"name": "r²SCAN", "program": "dft", "known_error": "On compounds other than oxides and halides in our tests, it missed measured formation enthalpies by 0.06 eV per atom and volumes by 1.6% on average. Its competing phases and elements may have used any of our builds. Put on one zero, their energies agreed within 0.13 meV per atom in nine of ten, but about one magnetic run in fifty ended in another state."}, "notes": ["A learned potential took the relaxation's first steps, and DFT finished it. No distortion of lower symmetry was looked for, except any that an order of spins or orbitals brings, so the crystal may be unstable against one.", "The values with spin–orbit coupling rest on a further run, with no atom moved. All the others leave it out. In our tests on four compounds of Pb, formation energies lay 0.12 eV per atom below measured enthalpies on average without the coupling, and 0.03 below with it.", "The hull is built from a list of measured and predicted phases of these elements, in the same method. Most of those were relaxed by a learned potential and then loosely by DFT, which in a few left the potential's cell as it was.", "Without spin–orbit coupling, which lowers free atoms of Tl, Pb, Bi and Po, the cohesive energy is too high.", "A label such as Mg1 counts that element's sites, in the structure's order.", "Our list of phases has no other structure of this formula, so none was compared.", "Without spin–orbit coupling, the gap in r²SCAN of a compound of Pb, Bi or Po can be far wider than the real one, as it is in PbTe and Bi₂Te₃.", "With spin–orbit coupling a gap in r²SCAN is usually too narrow, so it needn't be nearer the real one than the gap without."], "values": {"formation_energy_eV_per_atom": -1.088, "energy_above_hull_meV_per_atom": 0, "cohesive_energy_eV_per_atom": 3.33, "band_gap_eV": 2.64, "gap_is_direct": false, "least_direct_gap_eV": 2.73, "density_g_per_cm3": 5.2, "volume_Å3_per_atom": 24.08, "magnetic_order": "none", "formation_energy_with_spin_orbit_eV_per_atom": -1.025, "band_gap_with_spin_orbit_eV": 2.12, "least_direct_gap_with_spin_orbit_eV": 2.16, "dimensions_of_bonding": 3, "is_polar": false, "nearest_neighbours_Å": {"Mg–S": 2.55, "Bi–S": 2.59, "Mg–Br": 2.68}, "neighbours": {"Bi": "5 S (1 at 2.59, 2 at 2.69 and 2 at 3.06 Å)", "Mg1": "6 S (2 at 2.55 and 4 at 2.67 Å) [MgS₆ octahedron, angles 85 to 95°]", "Mg2": "2 S at 2.60 Å and 4 Br at 2.68 Å [MgS₂Br₄ octahedron, angles 86 to 94°]", "S1": "2 Mg at 2.55 and 2.60 Å and 2 Bi at 2.69 Å", "S2": "3 Bi (1 at 2.59 and 2 at 3.06 Å) and 2 Mg at 2.67 Å", "Br": "2 Mg at 2.68 Å (94° apart)"}, "shortest_distances_of_other_pairs_Å": {"Bi–Mg": 3.86, "Bi–Bi": 3.93, "Mg–Mg": 3.93}, "lowest_mixture_of_other_formulas": [{"formula": "Bi2MgS4", "space_group": "C2/m", "share_of_atoms": 0.7, "formation_energy_eV_per_atom": -0.79, "structure_is_from": "OQMD"}, {"formula": "MgBr2", "space_group": "P-3m1", "share_of_atoms": 0.3, "formation_energy_eV_per_atom": -1.716, "structure_is_from": "the Materials Project"}], "energy_above_that_mixture_meV_per_atom": -20}, "structure": {"cell": {"a": 12.755, "b": 3.929, "c": 9.615, "beta": 91.4}, "sites": [["Bi", "4i", 0.2886, 0, 0.1961], ["Mg", "2a", 0, 0, 0], ["Mg", "2c", 0, 0, 0.5], ["S", "4i", 0.0718, 0, 0.755], ["S", "4i", 0.3625, 0, 0.9475], ["Br", "4i", 0.3666, 0, 0.5636]], "relaxed_in": "r²SCAN", "before_relaxation": {"source": "a calculated one, made by putting other elements into a structure from the Materials Project or the Crystallography Open Database and relaxing it with the learned potential PET-OMat", "space_group": "C2/m", "cell": {"a": 12.863, "b": 3.963, "c": 9.629, "beta": 91.79}, "sites": [["Bi", "4i", 0.2878, 0, 0.1956], ["Mg", "2a", 0, 0, 0], ["Mg", "2c", 0, 0, 0.5], ["S", "4i", 0.0721, 0, 0.7565], ["S", "4i", 0.3618, 0, 0.9457], ["Br", "4i", 0.3672, 0, 0.5626]]}}, "notes_on_the_results": {"notes": ["Through its 5 S, Bi shares edges with 4 Bi and 3 Mg, and corners with 4 Mg. Through its 6 S, Mg1 shares edges with 6 Bi and 2 Mg, and corners with 4 Bi and 2 Mg (Mg–S–Mg 138°). Through its 2 S and 4 Br, Mg2 shares edges with 2 Mg, and corners with 4 Bi and 2 Mg (Mg–S–Mg 138°).", "The strongest bonds, judged by their lengths, form a three-dimensional network, which would be layers without the Bi–S bonds of 3.06 Å or more.", "The formation energy is relative to rhombohedral Bi, hcp Mg, orthorhombic S₈ and solid Br₂.", "The relaxed crystal is itself among the listed phases, one from OQMD.", "No moments survive from a start with parallel spins.", "The band gap is indirect, from the zone-boundary point k = (0, 0, 0.5) to the zone-boundary point k = (1, 0, 0). The least direct gap lies at a point near k = (0.67, 0, 0). Here k is in the reciprocal axes of the conventional cell."]}, "run_times": {"relaxation_and_ground_state": ["r²SCAN single point, 2 runs (10 atoms): 8 s (24 k-points) and 15 s (40 k-points, spin-polarised) on 4 vCPUs (Intel Xeon).", "r²SCAN relaxation (10 atoms, 40 k-points, 9 steps): 15 s on 4 vCPUs (AMD EPYC 9R45).", "r²SCAN relaxation (10 atoms, 160 k-points, 2 steps): 8 s on 16 vCPUs (AMD EPYC).", "r²SCAN single point with band energies, 3 runs (10 atoms, 40 k-points): from 6 s (bands at 11 k-points) to 29 s (bands at 88 k-points) on 4 vCPUs, summing to 52 s.", "r²SCAN+SOC single point with band energies (10 atoms, 24 k-points, bands at 13 k-points): 10 s on 4 vCPUs (AMD EPYC 9R45).", "r²SCAN+SOC single point with band energies (10 atoms, 24 k-points, with a search for the band edges over many further k-points): 3 s on one H100 GPU.", "Together these used 8.8 vCPU-minutes and 3 s of an H100."]}}